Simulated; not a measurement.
{"formula": "CuF3", "space_group": "Im-3", "property": "band gap and magnetic moments under pressure", "method": {"name": "r²SCAN, from cells of slightly less and more volume with the shape and atoms relaxed, at 0 K", "program": "dft", "known_error": "In our tests of r²SCAN on nine mostly stiff crystals without moments, the gap's dE/d ln V was on average 1.0 eV from the measured one and its dE/dP 7 meV per GPa, though a soft crystal's error per GPa can be many times that, and those tests say nothing of a magnet's slopes."}, "notes": ["The remaining notes are on the crystal's structure and ground state.", "r²SCAN can choose the wrong magnetic order, or give one to a crystal that really has none."], "caution": "Some of these results are doubtful; see the notes after them.", "structure": {"cell": {"a": 7.2}, "sites": [["Cu", "8c", 0.25, 0.25, 0.25], ["F", "24g", 0, 0.1943, 0.297]], "relaxed_in": "r²SCAN", "starting_structure": "a calculated one from the Open Quantum Materials Database"}, "values": {"gap_slope_with_pressure_meV_per_GPa": null, "gap_slope_with_log_volume_eV": null, "least_direct_gap_slope_with_log_volume_eV": -0.98, "log_moment_slope_with_log_volume": -0.38, "hydrostatic_bulk_modulus_GPa": 62.2}, "ground_state": {"method": "r²SCAN", "program": "dft", "energy_above_hull_meV_per_atom": 12, "band_gap_eV": 1.8, "magnetic_order": "antiferromagnetic"}, "notes_on_the_results": {"notes": ["With 2% less and more volume (steps of 0.02 in ln V), and the shape and atoms relaxed, in the same magnetic order, the pressure changes by +1.32 and −1.17 GPa, which is a bulk modulus of 62.2 GPa.", "The r²SCAN gap changes by +39 meV when squeezed and by −49 meV when stretched. Those make no single slope, as the top of the valence bands moves to another k-point when squeezed. The squeezed side alone gives a dE/d ln V of −1.93 eV and the stretched side −2.46, and neither counts as a result.", "The least direct gap changes by +18 meV when squeezed and by −22 meV when stretched, so its dE/d ln V is −0.98 eV and its dE/dP is 15.8 meV per GPa.", "The integral of the spin density's size, which is 0.38 μB per atom, changes by +0.71% when squeezed and by −0.80% when stretched, so d ln m/d ln V is −0.38.", "A slope of under 1 eV in the volume is within the method's error, so even its sign is unsure.", "The remaining notes are on the crystal's structure and ground state.", "The crystal lies 12 meV per atom above another structure of this formula, one from our own calculations in space group R-3c.", "Without a U, the gap in r²SCAN of a compound with moments on an open d shell can be several times too narrow."]}, "run_times": {"this_property": ["r²SCAN relaxation in a fixed cell, 3 runs (32 atoms, 5×5×5 k-mesh, spin-polarised): from 11 s (1 step) to 16 s (3 steps) on 16 vCPUs (AMD EPYC), summing to 41 s.", "r²SCAN single point with band energies, 3 runs (32 atoms, 5×5×5 k-mesh, spin-polarised): from 12 s to 14 s (both of those: bands at 20 k-points) on 16 vCPUs (AMD EPYC), summing to 40 s.", "Together these used 22 vCPU-minutes."]}}